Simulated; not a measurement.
{"formula": "Y4As2PS", "space_group": "P2/m", "property": "relaxed structure and formation energy", "method": {"name": "r²SCAN", "program": "dft", "known_error": "On compounds other than oxides and halides in our tests, it missed measured formation enthalpies by 0.06 eV per atom and volumes by 1.6% on average. Its competing phases and elements may have used any of our builds. Put on one zero, their energies agreed within 0.13 meV per atom in nine of ten, but about one magnetic run in fifty ended in another state."}, "notes": ["A learned potential took the relaxation's first steps, and DFT finished it. No distortion of lower symmetry was looked for, except any that an order of spins or orbitals brings, so the crystal may be unstable against one.", "The hull is built from a list of measured and predicted phases of these elements, in the same method. Most of those were relaxed by a learned potential and then loosely by DFT, which in a few left the potential's cell as it was.", "In our tests the cohesive energies of 22 transition metals missed by 0.4 eV per atom on average, and a compound carries its elements' errors in proportion.", "The states at the Fermi level are averaged over about 0.1 eV.", "A label such as Y1 counts that element's sites, in the structure's order.", "The formation energy is relative to hcp Y (ferromagnetic in r²SCAN, unlike the real metal; the moments lower that metal by about 40 meV per Y atom), black As (not its usual form), black P (measured enthalpies usually start from red P or else from white P, which lies higher) and orthorhombic S₈.", "Our list of phases has no other structure of this formula, so none was compared."], "values": {"formation_energy_eV_per_atom": -1.986, "energy_above_hull_meV_per_atom": 10, "cohesive_energy_eV_per_atom": 5.56, "band_gap_eV": 0.0, "states_at_fermi_level_per_eV_per_atom": 0.2, "unenhanced_sommerfeld_coefficient_mJ_per_K2_per_mol_of_atoms": 0.48, "density_g_per_cm3": 5.05, "volume_Å3_per_atom": 23.35, "magnetic_order": "none", "dimensions_of_bonding": 3, "is_polar": false, "nearest_neighbours_Å": {"Y–P": 2.83, "Y–As": 2.85, "Y–S": 2.86}, "neighbours": {"Y1": "2 P at 2.83 Å, 3 As (1 at 2.85 and 2 at 2.88 Å) and 1 S at 2.86 Å [YP₂As₃S octahedron]", "Y2": "1 P at 2.83 Å, 3 As (2 at 2.85 and 1 at 2.88 Å) and 2 S at 2.87 Å [YPAs₃S₂ octahedron]", "As1": "6 Y at 2.85 Å", "As2": "6 Y at 2.88 Å", "P": "6 Y at 2.83 Å", "S": "6 Y (2 at 2.86 and 4 at 2.87 Å)"}, "shortest_distances_of_other_pairs_Å": {"Y–Y": 3.97}, "lowest_mixture_of_other_formulas": [{"formula": "Y5As4S", "space_group": "I4/m", "share_of_atoms": 0.625, "formation_energy_eV_per_atom": -1.945, "structure_is_by_analogy": true}, {"formula": "Y3P2S", "space_group": "Immm", "share_of_atoms": 0.375, "formation_energy_eV_per_atom": -2.08, "structure_is_from": "OQMD"}], "energy_above_that_mixture_meV_per_atom": 10}, "structure": {"cell": {"a": 6.992, "b": 4.048, "c": 7.001, "beta": 109.45}, "sites": [["Y", "2m", 0.2542, 0, 0.7546], ["Y", "2n", 0.2513, 0.5, 0.2466], ["As", "1a", 0, 0, 0], ["As", "1f", 0, 0.5, 0.5], ["P", "1e", 0.5, 0.5, 0], ["S", "1g", 0.5, 0, 0.5]], "relaxed_in": "r²SCAN", "before_relaxation": {"source": "a calculated one from the Alexandria database", "space_group": "P2/m", "cell": {"a": 7.004, "b": 4.051, "c": 7.011, "beta": 109.4}, "sites": [["Y", "2m", 0.2552, 0, 0.7549], ["Y", "2n", 0.2525, 0.5, 0.2471], ["As", "1a", 0, 0, 0], ["As", "1f", 0, 0.5, 0.5], ["P", "1e", 0.5, 0.5, 0], ["S", "1g", 0.5, 0, 0.5]]}}, "notes_on_the_results": {"notes": ["Through its 3 As, 2 P and 1 S, Y1 shares edges with 12 Y, and corners with 6 Y (Y–P/As/S–Y 180°). Through its 3 As, 1 P and 2 S, Y2 shares edges with 12 Y, and corners with 6 Y (Y–P/As/S–Y 180°).", "No lower state came from starting with parallel spins."]}, "run_times": {"relaxation_and_ground_state": ["The learned potential PET-MAD, first guess at the structure, which DFT may not use (8 atoms): 14 s on 4 vCPUs (AMD EPYC).", "r²SCAN single point, 4 runs (8 atoms): from 13 s (168 k-points, light settings) to 19 s (168 k-points, spin-polarised, light settings) on 4 vCPUs (AMD EPYC), summing to 63 s.", "r²SCAN single point (8 atoms, 432 k-points): 10 s on 16 vCPUs (AMD EPYC).", "r²SCAN relaxation (8 atoms, 224 k-points, 4 steps): 10 s on 16 vCPUs (AMD EPYC).", "r²SCAN single point with band energies (8 atoms, 240 k-points, bands at 298 k-points): 10 s on 16 vCPUs (AMD EPYC).", "Together these used 13 vCPU-minutes."]}}